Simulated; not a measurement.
{"formula": "SrIrSi2", "space_group": "Cmcm", "property": "Bader charges", "method": {"name": "r²SCAN, with Bader's analysis of the density", "program": "our DFT code", "known_error": "In our tests on over 100 crystals, our DFT code's and VASP's mean charges of an element differed by 0.01 e in the median, and by about 0.3 e at most, in perchlorates, where our DFT code's match a calculation with all the electrons."}, "notes": ["Sites are numbered by element in the order of the structure's list, and are given only where an element's atoms differ by 0.05 e or more.", "A Bader charge is not an oxidation state: in a salt it's usually smaller, and in an alloy it also counts how the atoms share the space.", "Our own script averages the atoms' charges, and gives any maximum of the density on a bond between two like atoms of a non-metal or metalloid to those atoms.", "Electrons between the atoms, as in an electride, count as an atom's unless the density has a maximum there.", "The values leave out spin–orbit coupling."], "values": {"mean_charges_e": {"Sr": 1.37, "Ir": -1.97, "Si": 0.3}, "charges_of_unlike_sites_e": {"Si1": -0.39, "Si2": 0.99}, "mean_basin_volumes_Å3": {"Sr": 17.4, "Ir": 26.1, "Si": 17.5}}, "structure": {"cell": {"a": 4.487, "b": 17.264, "c": 4.058}, "sites": [["Sr", "4c", 0, 0.1048, 0.25], ["Ir", "4c", 0, 0.32, 0.25], ["Si", "4c", 0, 0.4592, 0.25], ["Si", "4c", 0, 0.7528, 0.25]], "relaxed_in": "r²SCAN", "starting_structure": "a calculated one from the Alexandria database"}, "ground_state": {"method": "r²SCAN", "program": "our DFT code", "energy_above_hull_meV_per_atom": 29, "magnetic_order": "none"}, "notes_on_the_results": {"notes": ["The remaining notes are on the crystal's structure and ground state.", "Another structure of this formula, one built by analogy with a form of BaIrSi₂, in space group C222_1, lies 26 meV per atom below the crystal."]}, "run_times": {"this_property": ["Our DFT code, r²SCAN single point with Bader charges (8 atoms, 576 k-points): 16 s on 4 vCPUs (AMD EPYC)."]}}